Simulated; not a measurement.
{"formula": "Nb6RhSn", "space_group": "Pm-3", "property": "electric field gradients and quadrupole couplings", "method": {"name": "r²SCAN", "program": "dft", "known_error": "In our tests on 74 crystals, 83 quadrupole couplings of various elements lay typically 10% from the measured ones, and within 25% four times in five, though small ones can be far off."}, "notes": ["The gradients are for atoms at rest. Vzz is the tensor's principal value of largest size. A coupling is the size of eQVzz/h, for the isotope's tabulated quadrupole moment Q (Stone, IAEA, INDC(NDS)-0833, 2021).", "Spin–orbit coupling is left out, which can move the gradients at and beside Sn. In our tests it moved some heavy elements' by next to nothing, and Bi's in Bi₂Se₃ by over half."], "caution": "Some of these results are doubtful; see the notes after them.", "structure": {"cell": {"a": 5.223}, "sites": [["Nb", "6f", 0.2421, 0, 0.5], ["Rh", "1a", 0, 0, 0], ["Sn", "1b", 0.5, 0.5, 0.5]], "relaxed_in": "r²SCAN", "starting_structure": "a calculated one from the Open Quantum Materials Database"}, "values": {"sites": {"Nb": {"Vzz_1e21_V_per_m2": -7.44, "asymmetry": 0.83, "Vzz_axis": "along ⟨100⟩", "isotope": "93Nb", "quadrupole_coupling_size_MHz": 57.5, "highest_NQR_line_MHz": 9.03}, "Rh": {"Vzz_1e21_V_per_m2": 0.0}, "Sn": {"Vzz_1e21_V_per_m2": 0.0}}}, "ground_state": {"method": "r²SCAN", "program": "dft", "energy_above_hull_meV_per_atom": 52, "magnetic_order": "none"}, "notes_on_the_results": {"notes": ["By Löwdin's projections, Nb's d orbitals hold 4.35 electrons, and dxy + dx²−y² − (dxz + dyz)/2 − dz² is +0.16, with z along the axis of Vzz. These counts move charge from anions to cations, so they compare only between sites with like neighbours, and to about 0.03 electron. A positive imbalance makes Vzz more positive, but uneven p orbitals, which aren't counted, often outweigh it.", "Where the asymmetry is near 1, Vzz's sign and axis say little."]}, "run_times": {"this_property": ["r²SCAN single point with electric field gradients (8 atoms, 2,662 k-points): 10 s on 16 vCPUs (AMD EPYC).", "r²SCAN single point with electric field gradients (8 atoms, 1,372 k-points): 16 s on 4 vCPUs (AMD EPYC).", "r²SCAN single point (8 atoms, 686 k-points): 13 s on 4 vCPUs (AMD EPYC).", "Together these used 4.6 vCPU-minutes."]}}